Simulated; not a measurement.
{"formula": "BaCa5Zn6", "space_group": "Cmmm", "property": "electric field gradients and quadrupole couplings", "method": {"name": "r²SCAN", "program": "dft", "known_error": "In our tests on 74 crystals, 83 quadrupole couplings of various elements lay typically 10% from the measured ones, and within 25% four times in five, though small ones can be far off."}, "notes": ["The gradients are for atoms at rest. Vzz is the tensor's principal value of largest size. A coupling is the size of eQVzz/h, for the isotope's tabulated quadrupole moment Q (Stone, IAEA, INDC(NDS)-0833, 2021). A site's number counts its element's sites in the structure's order."], "caution": "Some of these results are doubtful; see the notes after them.", "values": {"sites": {"Ba": {"Vzz_1e21_V_per_m2": -1.93, "asymmetry": 0.9, "isotope": "137Ba", "quadrupole_coupling_size_MHz": 11.0, "highest_NQR_line_MHz": 6.21}, "Ca1": {"Vzz_1e21_V_per_m2": 1.39, "asymmetry": 0.13, "isotope": "43Ca", "quadrupole_coupling_size_MHz": 1.37, "highest_NQR_line_MHz": 0.293}, "Ca2": {"Vzz_1e21_V_per_m2": -0.38, "asymmetry": 0.15, "isotope": "43Ca", "quadrupole_coupling_size_MHz": 0.379, "highest_NQR_line_MHz": 0.081}, "Ca3": {"Vzz_1e21_V_per_m2": 0.37, "asymmetry": 0.28, "isotope": "43Ca", "quadrupole_coupling_size_MHz": 0.368, "highest_NQR_line_MHz": 0.078}, "Zn1": {"Vzz_1e21_V_per_m2": 1.58, "asymmetry": 0.44, "Vzz_axis": "along a", "isotope": "67Zn", "quadrupole_coupling_size_MHz": 4.67, "highest_NQR_line_MHz": 1.35}, "Zn2": {"Vzz_1e21_V_per_m2": 1.32, "asymmetry": 0.26, "Vzz_axis": "along its bonds to Ba and Ca", "isotope": "67Zn", "quadrupole_coupling_size_MHz": 3.9, "highest_NQR_line_MHz": 1.15}}}, "structure": {"cell": {"a": 5.291, "b": 15.889, "c": 7.407}, "sites": [["Ba", "2a", 0, 0, 0], ["Ca", "2d", 0, 0, 0.5], ["Ca", "4i", 0, 0.3312, 0], ["Ca", "4j", 0, 0.3361, 0.5], ["Zn", "4l", 0, 0.5, 0.2703], ["Zn", "8n", 0, 0.1734, 0.2632]], "relaxed_in": "r²SCAN", "starting_structure": "a calculated one from the Alexandria database"}, "ground_state": {"method": "r²SCAN", "program": "dft", "energy_above_hull_meV_per_atom": 57, "magnetic_order": "none"}, "notes_on_the_results": {"notes": ["At Zn1, a coarser mesh of k-points changes the gradient by 5%.", "At Zn2, a coarser mesh of k-points changes the gradient by 9%.", "At Ba, Ca1, Ca2 and Ca3, a coarser mesh of k-points may change the gradient by up to a quarter, or by 0.04 × 10²¹ V/m² where it is small.", "Where the asymmetry is near 1, Vzz's sign and axis say little."]}, "run_times": {"this_property": ["r²SCAN single point with electric field gradients, 2 runs (12 atoms): 13 s (320 k-points) and 19 s (576 k-points) on 16 vCPUs (AMD EPYC)."]}}